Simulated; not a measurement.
{"formula": "YCo2RhB2", "space_group": "Cmmm", "property": "magnetic ordering temperature, exchange couplings and magnons", "method": {"name": "r²SCAN linear response, with a classical Monte Carlo", "program": "The DFT code and UppASD 6.0.2"}, "notes": ["The spins are turned slightly, with all the electrons free to relax, and the energy is mapped on E = −Σ J e·e over pairs of unit vectors, so a positive J favours parallel spins.", "The Curie–Weiss temperature is much rougher than an ordering temperature, and can have the wrong sign where couplings compete.", "A coupling's neighbours are the number of such pairs that an atom of its first site has, on average.", "The remaining notes are on the crystal's structure and ground state.", "r²SCAN puts the magnetic metals Cr, Fe and Co too low in energy beside many of their compounds, so one that has been made can seem unstable, most of all where that element is among its competing phases.", "r²SCAN can give a metal moments that are too large, or that the real one lacks, and can choose the wrong order."], "caution": "Some of these results are doubtful; see the notes after them.", "structure": {"cell": {"a": 5.08, "b": 9.074, "c": 3.004}, "sites": [["Y", "2a", 0, 0, 0], ["Co", "4f", 0.25, 0.25, 0.5], ["Rh", "2c", 0.5, 0, 0.5], ["B", "4i", 0, 0.3207, 0]], "relaxed_in": "r²SCAN", "starting_structure": "a calculated one, made by putting other elements into a structure from the Materials Project or the Crystallography Open Database and relaxing it with the learned potential PET-OMat"}, "values": {"neel_temperature_K": 230, "mean_field_temperature_K": 381, "curie_weiss_temperature_K": 82, "model_keeps_the_order": true, "magnon_bandwidth_meV": 625, "fastest_magnon_speed_km_per_s": 110, "mean_spins_with_what_they_induce_μB": {"Co": 0.48}, "chief_couplings": [{"pair": "Co–Co", "distance_Å": 2.54, "neighbours": 2, "spins": "opposed", "J_meV": -7.0}, {"pair": "Co–Co", "distance_Å": 3.0, "neighbours": 2, "spins": "parallel", "J_meV": 29.4}, {"pair": "Co–Co", "distance_Å": 3.93, "neighbours": 4, "spins": "opposed", "J_meV": -3.1}, {"pair": "Co–Co", "distance_Å": 5.08, "neighbours": 2, "spins": "parallel", "J_meV": -1.6}, {"pair": "Co–Co", "distance_Å": 5.2, "neighbours": 2, "spins": "opposed", "J_meV": -6.4}, {"pair": "Co–Co", "distance_Å": 5.2, "neighbours": 2, "spins": "opposed", "J_meV": 0.2}, {"pair": "Co–Co", "distance_Å": 6.01, "neighbours": 2, "spins": "parallel", "J_meV": 5.9}, {"pair": "Co–Co", "distance_Å": 6.01, "neighbours": 8, "spins": "opposed", "J_meV": -0.1}]}, "ground_state": {"method": "r²SCAN", "program": "dft", "energy_above_hull_meV_per_atom": 31, "magnetic_order": "antiferromagnetic"}, "notes_on_the_results": {"notes": ["In this calculation it is a metal.", "All of one atom's couplings add up to: Co +98.4 meV. In such a sum each counts as positive where it favours this order. The model fades them out between 12 and 24 Å, and each sum is of the faded ones, though the chief couplings are given whole. In the model, parallel spins lie 39 meV per spin above this order, with the structure held.", "In the model this order is stable against every small turn, so no spiral, canting or other order lies lower.", "Moments this small change their size as they turn, which the model leaves out, so the temperatures may be wrong by a factor of two or more.", "The magnons are from linear spin-wave theory without anisotropy. The long waves' speed in the slowest direction couldn't be settled. The higher magnons would be broadened by the electrons' spin flips. The model holds these small moments at a fixed size, so its magnons may be far off.", "The response is on a k-mesh of 648 points, with a smearing of 0.1 eV.", "A metal's distant couplings converge slowly. In our test on 142 metals of up to 16 atoms, by the force theorem, a k-mesh 1.5 times as fine, with the couplings faded out by 36 Å, changed the mean-field temperature by a median 1%. It changed those stiffnesses and magnon speeds that we would give as values by a median 3%, and one in ten by over 14%, and it reversed the order's stability against small turns in 9 of the metals."]}, "run_times": {"this_property": ["r²SCAN single point (12 atoms, 112 k-points, spin-polarised, light settings): 16 s on 4 vCPUs (AMD EPYC).", "r²SCAN single point with exchange couplings (12 atoms, 648 k-points, spin-polarised): 23 min on 8 vCPUs (Intel Xeon).", "UppASD, classical Heisenberg Monte Carlo temperature scan with the model's ground state and spin waves (4 spins and 3,340 couplings per cell, supercells of some thousands of spins): 5.4 min on 4 vCPUs (AMD EPYC).", "Together these used 3.4 vCPU-hours."]}}